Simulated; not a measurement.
{"formula": "LuCrB4", "space_group": "Pbam", "property": "magnetic moments under pressure", "method": {"name": "r²SCAN, from cells of slightly less and more volume with the shape and atoms relaxed, at 0 K", "program": "dft", "known_error": "In our tests of r²SCAN on three strongly magnetic metals, the net moment's fall with pressure was within 12% of the measured one in two of them, but three times too small in YFe₂, and in 29 crystals whose d ln m/d ln V was 1 or more, another meta-GGA found no magnetic order in half, and typically differed by a factor of two in the rest."}, "notes": ["The remaining notes are on the crystal's structure and ground state.", "r²SCAN can give a metal moments that are too large, or that the real one lacks, and can choose the wrong order."], "values": {"log_moment_slope_with_log_volume": 2.31, "hydrostatic_bulk_modulus_GPa": 210}, "structure": {"cell": {"a": 5.874, "b": 11.35, "c": 3.386}, "sites": [["Lu", "4g", 0.1249, 0.1511, 0], ["Cr", "4g", 0.1273, 0.417, 0], ["B", "4h", 0.0242, 0.6926, 0.5], ["B", "4h", 0.1143, 0.5474, 0.5], ["B", "4h", 0.1355, 0.968, 0.5], ["B", "4h", 0.2149, 0.8147, 0.5]], "relaxed_in": "r²SCAN", "starting_structure": "a calculated one from the Materials Project"}, "ground_state": {"method": "r²SCAN", "program": "dft", "energy_above_hull_meV_per_atom": 0, "magnetic_order": "antiferromagnetic"}, "notes_on_the_results": {"notes": ["With 2% less and more volume (steps of 0.02 in ln V), and the shape and atoms relaxed, in the same magnetic order, the pressure changes by +4.37 and −4.03 GPa, which is a bulk modulus of 210 GPa. Each 1% of volume changes a by 0.30%, b by 0.30% and c by 0.41%.", "The integral of the spin density's size, which is 0.34 μB per atom, changes by −4.59% when squeezed and by +4.63% when stretched, so d ln m/d ln V is 2.31."]}, "run_times": {"this_property": ["r²SCAN relaxation in a fixed cell, 6 runs (24 atoms, 360 k-points, spin-polarised): from 69 s (2 steps) to 1.8 min (4 steps) on 16 vCPUs (AMD EPYC), summing to 8.5 min."]}}